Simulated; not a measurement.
{"formula": "Rb5UO6", "space_group": "C2/m", "property": "relaxed structure and formation energy", "method": {"name": "r²SCAN", "program": "dft", "known_error": "On compounds of Pa to Cm in our tests, with or without rVV10, it missed over 50 measured formation enthalpies by 0.07 to 0.08 eV per atom and 147 volumes by 2.2% on average. Its competing phases and elements may have used any of our builds. Put on one zero, their energies agreed within 0.13 meV per atom in nine of ten, but about one magnetic run in fifty ended in another state."}, "notes": ["A learned potential took the relaxation's first steps, and DFT finished it. No distortion of lower symmetry was looked for, except any that an order of spins or orbitals brings, so the crystal may be unstable against one.", "The values with spin–orbit coupling rest on a further run, with no atom moved and the spins started along c. All the others leave it out. With Pa to Cm we haven't tested the coupling's effect on the formation energy against measurement, and it can differ much between functionals and between programs.", "In our tests the cohesive energies of Th to Cm missed by up to 1 eV per atom.", "A label such as Rb1 counts that element's sites, in the structure's order.", "The formation energy is relative to bcc Rb, α-U and O₂ molecules.", "Our list of phases has no other structure of this formula, so none was compared.", "Uranium has no stable isotope, so this crystal is radioactive.", "Its gap is called direct or indirect in the zone of the magnetic cell, which is twice as large as the crystal's primitive cell and folds its bands.", "Its two gaps alone don't show whether spin–orbit coupling has inverted the bands.", "By the formula's charges, its anions' p bands have holes, which r²SCAN tends to spread too far. A real crystal would probably trap those, on single anions or between two, and so have a wider gap.", "r²SCAN can choose the wrong magnetic order, or give one to a crystal that really has none."], "structure": {"cell": {"a": 6.788, "b": 11.608, "c": 6.719, "beta": 109.93}, "sites": [["Rb", "2a", 0, 0, 0], ["Rb", "4g", 0, 0.3302, 0], ["Rb", "4h", 0, 0.1658, 0.5], ["U", "2d", 0, 0.5, 0.5], ["O", "4i", 0.3236, 0, 0.6968], ["O", "8j", 0.1886, 0.3764, 0.6974]], "relaxed_in": "r²SCAN", "before_relaxation": {"source": "a calculated one from the Alexandria database", "space_group": "C2/m", "cell": {"a": 6.897, "b": 11.853, "c": 6.765, "beta": 110.39}, "sites": [["Rb", "2a", 0, 0, 0], ["Rb", "4g", 0, 0.3351, 0], ["Rb", "4h", 0, 0.1667, 0.5], ["U", "2d", 0, 0.5, 0.5], ["O", "4i", 0.3196, 0, 0.6903], ["O", "8j", 0.188, 0.3765, 0.696]]}}, "values": {"formation_energy_eV_per_atom": -2.155, "energy_above_hull_meV_per_atom": 39, "cohesive_energy_eV_per_atom": 4.34, "band_gap_eV": 0.22, "gap_is_direct": false, "least_direct_gap_eV": 0.26, "density_g_per_cm3": 5.08, "volume_Å3_per_atom": 20.74, "magnetic_order": "antiferromagnetic", "kind_of_order_is_decided_in_this_method": false, "net_moment_μB_per_formula_unit": 0.0, "formation_energy_with_spin_orbit_eV_per_atom": -2.198, "band_gap_with_spin_orbit_eV": 0.14, "dimensions_of_bonding": 3, "is_polar": false, "nearest_neighbours_Å": {"U–O": 2.06, "Rb–O": 2.78}, "neighbours": {"Rb1": "6 O (4 at 2.78 and 2 at 3.47 Å)", "Rb2": "6 O (2 at 2.79, 2 at 2.80 and 2 at 3.38 Å)", "Rb3": "6 O (2 at 2.87, 2 at 2.88 and 2 at 2.89 Å)", "U": "6 O (2 at 2.06 and 4 at 2.07 Å) [UO₆ octahedron]", "O1": "1 U at 2.06 Å and 5 Rb (2 at 2.79, 2 at 2.88 and 1 at 3.47 Å)", "O2": "1 U at 2.07 Å and 5 Rb (4 at 2.78 to 2.89 and 1 at 3.38 Å)"}, "shortest_distances_of_other_pairs_Å": {"Rb–Rb": 3.83, "Rb–U": 3.88}, "lowest_mixture_of_other_formulas": [{"formula": "Rb4UO5", "space_group": "P-1", "share_of_atoms": 0.833, "formation_energy_eV_per_atom": -2.408, "structure_is_by_analogy": true}, {"formula": "Rb2O2", "space_group": "Immm", "share_of_atoms": 0.167, "formation_energy_eV_per_atom": -1.125, "structure_is_from": "the Materials Project"}], "energy_above_that_mixture_meV_per_atom": 39}, "notes_on_the_results": {"notes": ["The hull is built from a list of measured and predicted phases of these elements, in the same method. Most of those were relaxed by a learned potential and then loosely by DFT, which in a few left the potential's cell as it was. Unlike the crystal, the competing phases and elements weren't searched for opposed orders of spins that no one atom holds, which could lower some of them.", "The relaxed crystal is itself among the listed phases, one from Alexandria.", "The magnetic order is undecided, since the lowest states are too close to rank with confidence. Each spin is spread over several atoms or lies between them. The spin density's absolute value adds up to 1.21 μB per formula unit, and the moments within atomic spheres, without their signs, to 0.87. The state that counts as parallel spins has a net moment of 1.00 μB per formula unit."]}, "run_times": {"relaxation_and_ground_state": ["The learned potential PET-OMat, first guess at the structure, which DFT may not use (12 atoms): 8 s on 4 vCPUs (AMD EPYC).", "r²SCAN single point, 2 runs (12 atoms): 13 s (100 k-points, light settings) and 16 s (36 k-points, spin-polarised) on 4 vCPUs (Intel Xeon).", "r²SCAN single point, 14 runs: from 6 s (12 atoms, 100 k-points, spin-polarised, light settings) to 40 s (24 atoms, 48 k-points, spin-polarised, light settings) on 16 vCPUs, summing to 4.4 min.", "r²SCAN relaxation, 3 runs (12 atoms): from 15 s (180 k-points, 2 steps) to 2.2 min (180 k-points, spin-polarised, 6 steps) on 16 vCPUs, summing to 2.8 min.", "r²SCAN single point, 19 runs (spin-polarised): from 16 s (12 atoms, 24 k-points, light settings) to 6.7 min (24 atoms, 90 k-points) on 4 vCPUs (Intel Xeon), summing to 37 min.", "r²SCAN single point, 2 runs (24 atoms, 256 k-points, spin-polarised): 87 s to 2.0 min each on 16 vCPUs (Intel Xeon).", "r²SCAN single point with band energies (24 atoms, 96 k-points, bands at 78 k-points, spin-polarised): 92 s on 16 vCPUs (Intel Xeon).", "r²SCAN single point with band energies, 2 runs (24 atoms, spin-polarised): 63 s (30 k-points, bands at 12 k-points) and 5.3 min (96 k-points, bands at 26 k-points) on 4 vCPUs (Intel Xeon).", "r²SCAN+SOC single point with band energies (24 atoms, 30 k-points, bands at 12 k-points): 40 min on 4 vCPUs (Intel Xeon).", "r²SCAN+SOC single point with band energies (24 atoms, 30 k-points, with a search for the band edges over many further k-points): 27 min on 16 vCPUs (Intel Xeon).", "Together these used 16 vCPU-hours."]}}